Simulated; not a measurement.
{"formula": "NaYSn2Cl8", "space_group": "P2/m", "property": "effective masses", "method": {"name": "r²SCAN+rVV10 without spin–orbit coupling or phonons, as the bare bands' conductivity masses, averaged over each edge's carriers at 300 K", "program": "The DFT code and BoltzTraP2 26.3.1", "known_error": "In our tests against HSE06 with spin–orbit coupling, r²SCAN's mean masses were 8% off for the electrons of 12 semiconductors and 13% off for the holes of nine, which were mostly too light."}, "notes": ["A carrier's mass is the harmonic mean over directions.", "The distance to the next band is the least at one k-point, among the states within 0.1 eV of the edge.", "Spin–orbit coupling on its heavy atoms can change the masses markedly.", "Coordinates of k are in the reciprocal axes of the conventional cell.", "The remaining notes are on the crystal's structure and ground state.", "The gap of a halide in r²SCAN+rVV10 is typically 25 to 35% too narrow, by our tests."], "values": {"electron_mass_mₑ": 0.86, "electron_masses_by_direction_mₑ": {"at 9° from [101]": 0.57, "along b": 0.83, "at 12° from [10−1]": 2.0}, "electron_density_of_states_mass_mₑ": 1.2, "effective_density_of_conduction_states_at_300_K_per_cm3": 3.3e+19, "conduction_bottom_at": "zone-boundary point k = (0, 0, 0.5)", "distance_to_the_next_conduction_band_eV": 0.05, "hole_mass_mₑ": 1.6, "hole_masses_by_direction_mₑ": {"at 20° from the normal to the ab plane": 0.7, "at 20° from a": 2.5, "along b": 37}, "hole_density_of_states_mass_mₑ": 3.3, "effective_density_of_valence_states_at_300_K_per_cm3": 1.5e+20, "valence_top_at": "zone-boundary point k = (0.5, 0, 0)", "distance_to_the_next_valence_band_eV": 0.16}, "structure": {"cell": {"a": 6.317, "b": 8.195, "c": 6.629, "beta": 91.07}, "sites": [["Na", "1a", 0, 0, 0], ["Y", "1b", 0, 0.5, 0], ["Sn", "2l", 0.5, 0.2451, 0.5], ["Cl", "2m", 0.2627, 0, 0.6515], ["Cl", "2n", 0.2212, 0.5, 0.6692], ["Cl", "4o", 0.2402, 0.2599, 0.1446]], "relaxed_in": "r²SCAN+rVV10", "starting_structure": "a calculated one from the Alexandria database"}, "ground_state": {"method": "r²SCAN+rVV10", "program": "dft", "energy_above_hull_meV_per_atom": 47, "magnetic_order": "none"}, "run_times": {"this_property": ["r²SCAN+rVV10 single point with band energies, 6 runs (12 atoms, 36 k-points): from 4 s (bands at 52 k-points) to 21 s (bands at 262 k-points) on 16 vCPUs, summing to 74 s.", "r²SCAN+rVV10 single point with band energies (12 atoms, 36 k-points, bands at 1 k-point): 9 s on 4 vCPUs (Intel Xeon).", "BoltzTraP2, band interpolation and Boltzmann transport (12 atoms, 5 bands, 711 irreducible k-points): 17 s on 4 vCPUs (AMD EPYC).", "Together these used 21 vCPU-minutes."]}}